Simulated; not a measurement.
{"formula": "Li3Mg2US6", "space_group": "C2/m", "property": "magnetic ordering temperature, exchange couplings and magnons", "method": {"name": "r²SCAN fit to collinear orders' energies, with a classical Monte Carlo", "program": "The DFT code and UppASD 6.0.2", "known_error": "Our tests had too few crystals with such spins to give its error."}, "notes": ["The couplings are from the energies of collinear orders, with the relaxed crystal held. 10 runs were made, in cells of up to 24 atoms. The k-meshes have 18 to 24 points.", "The Curie–Weiss temperature is much rougher than an ordering temperature, and can have the wrong sign where couplings compete.", "With the same couplings, quantum spins S would have mean-field and Curie–Weiss temperatures (S + 1)/S times as large as these classical ones.", "The remaining notes are on the crystal's structure and ground state.", "A partly filled 5f shell has several states in r²SCAN, and a calculation can end in one that is up to 0.1 eV per atom above the lowest, with another gap and another ranking of the magnetic orders.", "The ground state's moments on uranium are the spins alone, without the orbital moments that spin–orbit coupling brings. The real moments on uranium, and their order, may be quite different, or they may vanish.", "r²SCAN puts the filled 5f levels of uranium too high and the empty ones too low, so the real gap may be much wider than r²SCAN's.", "With spin–orbit coupling a gap in r²SCAN is usually too narrow, so it needn't be nearer the real one than the gap without.", "r²SCAN can choose the wrong magnetic order, or give one to a crystal that really has none."], "caution": "Some of these results are doubtful; see the notes after them.", "values": {"neel_temperature_K": null}, "structure": {"cell": {"a": 6.458, "b": 11.184, "c": 6.493, "beta": 109.34}, "sites": [["Li", "2a", 0, 0, 0], ["Li", "4g", 0, 0.3348, 0], ["Mg", "4h", 0, 0.1669, 0.5], ["U", "2d", 0, 0.5, 0.5], ["S", "4i", 0.247, 0, 0.7416], ["S", "8j", 0.2474, 0.3333, 0.7436]], "relaxed_in": "r²SCAN", "starting_structure": "a calculated one from the Alexandria database"}, "ground_state": {"method": "r²SCAN", "program": "dft", "energy_above_hull_meV_per_atom": 0, "magnetic_order": "antiferromagnetic"}, "notes_on_the_results": {"notes": ["Because of the f moments of U, none of the figures below is given as a value.", "They are fitted to E = −Σ J e·e over pairs of unit vectors, so a positive J favours parallel spins. There are 5 couplings, out to 8.4 Å, which take in those of longer bonds. They have as many terms as there are energies, so nothing tests the fit. The spins are U 1.0 μB, by the orders' net moments. Spin–orbit coupling is left out, and the functional describes the f moments of U badly, so what follows may be far from the truth.", "The chief couplings in meV, each with the first atom's number of such neighbours and how their spins lie: U–U +0.04 (2 at 6.46 Å, parallel), +0.02 (4 at 6.46 Å, parallel), +0.07 (2 at 6.49 Å, opposed), −0.37 (2 at 7.49 Å, opposed), −0.06 (4 at 8.37 Å, opposed).", "All of one atom's couplings add up to: U +1.01 meV. In such a sum each counts as positive where it favours this order. In the model, parallel spins lie 0.84 meV per spin above this order, with the structure held.", "In the model this order is stable against every small turn, so no spiral, canting or other order lies lower.", "In a classical Monte Carlo (UppASD) it orders at 2.1 K, against 3.9 K in mean field. In one direction the order has next to no stiffness, so the Monte Carlo's figure depends much on the shape of the sample that was simulated, and isn't given as a value. The Curie–Weiss temperature is −2.6 K for these classical spins.", "Magnons, by UppASD's linear spin-wave theory without anisotropy: their band is 2.2 meV wide, and long waves travel at 1.9 km/s in the fastest direction and 0.16 in the slowest."]}, "run_times": {"this_property": ["r²SCAN single point, 8 runs (24 atoms, spin-polarised): from 7 s to 24 s (both of those: 24 k-points) on 16 vCPUs (Intel Xeon), summing to 2.1 min.", "r²SCAN single point, 2 runs (24 atoms, 18 k-points, spin-polarised): 47 s each on 4 vCPUs (Intel Xeon).", "UppASD, classical Heisenberg Monte Carlo temperature scan with the model's ground state and spin waves (2 spins and 14 couplings per cell, supercells of some thousands of spins): 25 s on 16 vCPUs (Intel Xeon).", "Together these used 47 vCPU-minutes."]}}